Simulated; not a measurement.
{"formula": "Nb2Co2GaSb", "space_group": "I-42d", "property": "electronic permittivity and Born charges", "method": {"name": "HSE06 perturbation theory, with the ions held, on the structure from r²SCAN", "program": "dft", "known_error": "In our tests of HSE06 on 19 crystals without moments, the electronic permittivity was typically 2% from the measured one, and at worst 35% too low."}, "notes": ["The indices and the reflectance, at normal incidence, hold well below the gap and above the vibrations, and the polarisability is by Clausius and Mossotti's relation. A single permittivity is a mean over directions, and the single index and the reflectance follow from the mean electronic permittivity. The principal indices are listed lowest first, and the birefringence is their spread.", "Tensors have x along a and y in the plane of a and b, and a Born tensor is that of the atom at its site's listed position, with a row for each direction of the field.", "The structure's stability wasn't tested in HSE06.", "The values leave out spin–orbit coupling.", "The remaining notes are on the crystal's structure and ground state.", "r²SCAN puts the magnetic metals Cr, Fe and Co too low in energy beside many of their compounds, so one that has been made can seem unstable, most of all where that element is among its competing phases.", "In an intermetallic compound, boride, carbide or silicide of a transition metal, the gap in r²SCAN can be too wide as well as too narrow."], "caution": "Some of these results are doubtful; see the notes after them.", "structure": {"cell": {"a": 5.817, "c": 11.602}, "sites": [["Nb", "8c", 0, 0, 0.2428], ["Co", "8d", 0.2483, 0.25, 0.125], ["Ga", "4a", 0, 0, 0], ["Sb", "4b", 0, 0, 0.5]], "relaxed_in": "r²SCAN", "starting_structure": "a calculated one from the Open Quantum Materials Database"}, "values": {"electronic_permittivity": 20.3, "refractive_index": 4.5, "principal_refractive_indices": [4.499, 4.499, 4.504], "birefringence": 0.005, "reflectance_below_the_gap": 0.405, "electronic_polarisability_Å3_per_formula_unit": 20.3, "electronic_permittivity_tensor": [[20.2, 0, 0], [0, 20.2, 0], [0, 0, 20.3]], "born_charges_e": [{"site": "Nb", "mean": 4.28, "tensor": [[4.42, 0.54, 0], [0.6, 4.18, 0], [0, 0, 4.25]]}, {"site": "Co", "mean": -5.81, "tensor": [[-5.83, 0, 0], [0, -5.83, 0.11], [0, -0.16, -5.78]]}, {"site": "Ga", "mean": 1.2, "tensor": [[1.24, 0.1, 0], [-0.1, 1.24, 0], [0, 0, 1.11]]}, {"site": "Sb", "mean": 1.86, "tensor": [[1.82, -0.19, 0], [0.19, 1.82, 0], [0, 0, 1.94]]}]}, "ground_state": {"method": "r²SCAN", "program": "dft", "energy_above_hull_meV_per_atom": 15, "magnetic_order": "none"}, "notes_on_the_results": {"notes": ["Where the gap without exact exchange is narrow or closed, as it is here, HSE06's electronic permittivity can be far off.", "The remaining notes are on the crystal's structure and ground state.", "The crystal lies 15 meV per atom above another structure of this formula, one from our own calculations in space group R3m."]}, "run_times": {"this_property": ["HSE06 single point (12 atoms, 75 k-points): 58 s on 16 vCPUs (Intel Xeon).", "HSE06 DFPT permittivity and Born charges with their ground state (12 atoms, 75 k-points, further k-points of its own for the field's response): 3.4 min on 32 vCPUs (Intel Xeon).", "Together these used 2.0 vCPU-hours."]}}